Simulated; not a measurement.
{"formula": "CaO2", "space_group": "C2/c", "property": "elastic stiffness", "method": {"name": "r²SCAN, from the stresses under strains of about 1% with the atoms relaxed, at 0 K", "program": "dft", "known_error": "In our tests of r²SCAN on semiconductors and insulators without moments, the bulk modulus was typically 6% from the measured one (167 crystals), and the shear modulus 4%, mostly too high (57)."}, "notes": ["The constants are the independent ones, in Voigt's notation, with x along a and y in the plane of a and b.", "The first three moduli are a polycrystal's, as Hill's means of Reuss's and Voigt's bounds, and they give the sound speeds and the Debye temperature. The hydrostatic bulk modulus is a single crystal's, in the limit of zero pressure. The minimum conductivity is Cahill's estimate of what vibrations alone would carry in the same solid fully disordered, at high temperature, and isn't the crystal's.", "An elastically stable crystal can still have unstable vibrations.", "The remaining notes are on the crystal's structure and ground state.", "The gap in r²SCAN is typically 20 to 30% too narrow, by our tests."], "structure": {"cell": {"a": 7.085, "b": 3.557, "c": 6.691, "beta": 118.87}, "sites": [["Ca", "4e", 0, 0.1578, 0.25], ["O", "8f", 0.1662, 0.3433, 0.0197]], "relaxed_in": "r²SCAN", "starting_structure": "a calculated one from the Open Quantum Materials Database"}, "values": {"bulk_modulus_GPa": 103, "shear_modulus_GPa": 55.5, "young_modulus_GPa": 141, "poisson_ratio": 0.27, "elastically_stable": true, "elastic_constants_GPa": {"C11": 197, "C12": 63.0, "C13": 56.6, "C22": 173, "C23": 70.8, "C33": 175, "C44": 71.8, "C55": 43.7, "C66": 50.2, "C15": 0.8, "C25": 0.6, "C35": 6.0, "C46": 8.4}, "density_g_per_cm3": 3.24, "hydrostatic_bulk_modulus_GPa": 103, "bulk_modulus_bounds_GPa": [103, 103], "shear_modulus_bounds_GPa": [54.3, 56.8], "universal_anisotropy_index": 0.23, "bulk_over_shear_modulus": 1.85, "young_moduli_along_x_y_z_GPa": [167, 135, 140], "linear_compressibilities_along_x_y_z_per_TPa": [3.06, 3.27, 3.41], "longitudinal_sound_speed_km_per_s": 7.38, "transverse_sound_speed_km_per_s": 4.14, "mean_sound_speed_km_per_s": 4.61, "debye_temperature_K": 594, "minimum_lattice_thermal_conductivity_W_per_m_K": 1.6}, "measured": ["Measured on CaO2 (I4/mmm): density 3.23 g/cm³."], "ground_state": {"method": "r²SCAN", "program": "dft", "energy_above_hull_meV_per_atom": 0, "magnetic_order": "none"}, "run_times": {"this_property": ["r²SCAN relaxation in a fixed cell for the elastic constants, 4 runs (6 atoms, 256 k-points): from 6 s to 10 s (both of those: 4 steps) on 4 vCPUs (AMD EPYC), summing to 33 s.", "r²SCAN relaxation in a fixed cell for the elastic constants, 4 runs (6 atoms, 256 k-points, 4 steps): 6 s each on 16 vCPUs (AMD EPYC), summing to 24 s.", "Together these used 8.6 vCPU-minutes."]}}